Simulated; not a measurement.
{"formula": "Ba4IrAuI2", "space_group": "P2/m", "property": "Mössbauer parameters", "of": {"nucleus": "193Ir"}, "method": {"name": "r²SCAN+rVV10", "program": "our DFT code", "known_error": "These runs use's own PAW data, which differ from the ground state's."}, "notes": ["Spin–orbit coupling is left out, which can move the gradients at and beside Ir, Au and I. In our tests it moved some heavy elements' by next to nothing, and Bi's in Bi₂Se₃ by over half."], "values": {"sites": {"Ir": {"isomer_shift_mm_per_s": 3.03, "quadrupole_splitting_mm_per_s": -1.03, "Vzz_1e21_V_per_m2": -6.6, "asymmetry": 0.27, "Vzz_axis": "at 76° to its shortest bond (to Ba)"}}}, "structure": {"cell": {"a": 7.932, "b": 4.563, "c": 8.911, "beta": 106.71}, "sites": [["Ba", "2m", 0.2442, 0, 0.7942], ["Ba", "2n", 0.2185, 0.5, 0.1993], ["Ir", "1a", 0, 0, 0], ["Au", "1e", 0.5, 0.5, 0], ["I", "1f", 0, 0.5, 0.5], ["I", "1g", 0.5, 0, 0.5]], "relaxed_in": "r²SCAN+rVV10", "starting_structure": "a calculated one from the Alexandria database"}, "ground_state": {"method": "r²SCAN+rVV10", "program": "our DFT code", "energy_above_hull_meV_per_atom": 21, "magnetic_order": "none"}, "repeats": [{"of": "a Mössbauer calculation", "report": ["Mössbauer parameters of ¹⁹³Ir, by VASP in r²SCAN+rVV10, for the crystal at rest and without moments. Every atom is held where it was in our DFT code's calculation of the quadrupole splitting.", "Ir: quadrupole splitting −1.00 mm/s, from Vzz = −6.47 at 72° to its shortest bond (to Ba) and η = 0.06.", "Vzz is in 10²¹ V/m², and the splitting is for Q = +751 mb.", "Spin–orbit coupling is left out, which can move the gradients at and beside Ir, Au and I.", "By ABINIT in r²SCAN, with every atom held where it was in our DFT code's calculation, the isomer shift of ¹⁹³Ir is +2.84 mm/s at Ir. ABINIT freezes the core electrons, so it has a straight-line calibration of its own, which misses 7 measured sites by 0.18 mm/s on average.", "ABINIT's shift is for our DFT code's structure, and comes from a line of its own, fitted to nearly the same measured crystals. It leaves out the dispersion correction. The number of sites follows from the structure, which the repeat holds, so it isn't checked.", "In our repeats of about 150 crystals, VASP's gradients of over 10²¹ V/m² at Os to Hg differed in size from those of our DFT code by a median 19%, and were the larger four times in five."]}], "notes_on_the_results": {"notes": ["The parameters are for atoms at rest. Velocities are for the γ ray of 73 keV. The splitting has the sign of eQVzz, for the ground level's tabulated quadrupole moment Q of +751 mb (Stone, IAEA, INDC(NDS)-0833, 2021).", "By Löwdin's projections in our DFT code, Ir's d orbitals hold 8.40 electrons, and dxy + dx²−y² − (dxz + dyz)/2 − dz² is −0.04, with z along the axis of Vzz. These counts move charge from anions to cations, so they compare only between sites with like neighbours, and to about 0.03 electron. A positive imbalance makes Vzz more positive, but uneven p orbitals, which aren't counted, often outweigh it.", "The isomer shift is against Ir metal, from the density at the nucleus by a straight line that is fitted to the measured shifts of 7 sites. So few sites make the known error itself unsure, and five of them are complex ions, which we calculated in salts of our own choice."]}, "run_times": {"this_property": ["Our DFT code, r²SCAN+rVV10 single point with electric field gradients (8 atoms, 1,296 k-points): 94 s on 16 vCPUs (Intel Xeon).", "Our DFT code, r²SCAN+rVV10 single point with electric field gradients on a coarser k-mesh as a check (8 atoms, 588 k-points): 68 s on 4 vCPUs (Intel Xeon).", "Our DFT code, r²SCAN+rVV10 single point (8 atoms, 288 k-points): 15 s on 16 vCPUs (Intel Xeon).", "Together these used 34 vCPU-minutes."]}}